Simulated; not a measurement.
{"formula": "Ag6SbAsS6", "space_group": "R3", "property": "Seebeck coefficient against doping and temperature", "of": {"carriers": "electrons"}, "method": {"name": "Boltzmann equation at a constant relaxation time, on HSE06's bands with spin–orbit coupling, as our own script fitted them to its levels and r²SCAN's", "program": "The DFT code and BoltzTraP2 26.3.1", "known_error": "In our only tests with gaps over 1 eV in r²SCAN, on three oxides and TiCoSb, whose gaps reach 2.2 eV, it fell short of all 14 measured coefficients, typically by a third."}, "notes": ["BoltzTraP2 interpolated the bands from 201 k-points that symmetry leaves distinct, and misses further points near the edges by about 3 meV.", "Each mass is that of one parabolic band with as many electrons and the same conductivity or Seebeck coefficient.", "The values without an axis are for grains of all orientations side by side.", "While one sign of carrier conducts, the coefficient depends on how the relaxation time changes with energy, and not on its length. The second set of values has scattering in proportion to the density of states, which in doped crystals missed measurements by more, nearly always falling short, and sometimes had the wrong sign.", "Doping only moves the Fermi level in the static crystal's bands, which is crude at 10²¹ per cm³. Phonon drag and polarons are left out, and whether the crystal can be so doped or so heated isn't calculated.", "The remaining notes are on the crystal's structure and ground state.", "r²SCAN puts Cu's and Ag's filled d levels too high, so such a compound's gap is typically 0.6 to 1.1 eV too narrow, and can close."], "caution": "Some of these results are doubtful; see the notes after them.", "values": {"net_doping_per_cm3": [1e+18, 1e+19, 1e+20, 1e+21], "seebeck_coefficient_microvolt_per_K": {"300 K": [-481, -286, -117, -43], "600 K": [-584, -387, -202, -75], "900 K": [-649, -452, -261, -103]}, "seebeck_coefficient_with_scattering_by_density_of_states_microvolt_per_K": {"300 K": [-428, -235, -74, 0], "600 K": [-514, -316, -129, -5], "900 K": [-568, -370, -178, -26]}, "seebeck_coefficient_by_axis_microvolt_per_K": {"a": {"300 K": [-481, -286, -117, -34], "600 K": [-579, -382, -197, -61], "900 K": [-639, -441, -249, -86]}, "c": {"300 K": [-481, -286, -119, -56], "600 K": [-592, -395, -213, -95], "900 K": [-667, -469, -279, -125]}}, "conductivity_over_relaxation_time_1e18_per_ohm_m_s": {"300 K": [0.063, 0.63, 6.0, 40], "600 K": [0.056, 0.56, 5.3, 36], "900 K": [0.047, 0.47, 4.5, 32]}, "conductivity_over_relaxation_time_by_axis_1e18_per_ohm_m_s": {"a": {"300 K": [0.062, 0.62, 5.9, 36], "600 K": [0.055, 0.55, 5.2, 32], "900 K": [0.044, 0.44, 4.1, 27]}, "c": {"300 K": [0.065, 0.65, 6.2, 48], "600 K": [0.06, 0.59, 5.7, 46], "900 K": [0.053, 0.52, 5.1, 42]}}, "undoped_seebeck_coefficient_microvolt_per_K": {"900 K": -31}, "undoped_seebeck_coefficient_with_scattering_by_density_of_states_microvolt_per_K": {"900 K": 456}, "undoped_seebeck_coefficient_by_axis_microvolt_per_K": {"a": {"900 K": 142}, "c": {"900 K": -511}}, "undoped_conductivity_over_relaxation_time_1e18_per_ohm_m_s": {"900 K": 9.6e-05}, "undoped_conductivity_over_relaxation_time_by_axis_1e18_per_ohm_m_s": {"a": {"900 K": 0.00011}, "c": {"900 K": 7.6e-05}}, "undoped_carriers_of_each_sign_per_cm3": {"900 K": 1000000000000000.0}, "fermi_level_above_the_conduction_band_bottom_eV": {"300 K": [-0.08, -0.02, 0.08, 0.27], "600 K": [-0.22, -0.1, 0.04, 0.26], "900 K": [-0.39, -0.21, -0.02, 0.23]}, "conductivity_mass_in_electron_masses": {"300 K": [0.45, 0.45, 0.47, 0.71], "600 K": [0.5, 0.5, 0.53, 0.78], "900 K": [0.6, 0.6, 0.63, 0.88]}, "seebeck_mass_in_electron_masses": {"300 K": [0.91, 0.91, 0.94, 1.4], "600 K": [1.0, 1.0, 1.1, 1.3], "900 K": [1.1, 1.1, 1.1, 1.2]}, "highest_power_factor_over_relaxation_time_1e10_W_per_m_K2_s": {"300 K": 8.5, "600 K": 26, "900 K": 40}, "doping_at_that_power_factor_per_cm3": {"300 K": 6e+20, "600 K": 4e+20, "900 K": 4e+20}, "seebeck_coefficient_at_that_power_factor_microvolt_per_K": {"300 K": -56, "600 K": -124, "900 K": -155}, "with_a_coefficient_of_at_least_100_microvolt_per_K": {"highest_power_factor_over_relaxation_time_1e10_W_per_m_K2_s": {"300 K": 8.3}, "doping_at_that_power_factor_per_cm3": {"300 K": 9e+19}, "seebeck_coefficient_at_that_power_factor_microvolt_per_K": {"300 K": -124}}, "gap_of_these_bands_eV": 1.78}, "structure": {"cell": {"a": 10.862, "c": 9.166}, "sites": [["Ag", "9b", 0.027, 0.6111, 0], ["Ag", "9b", 0.0453, 0.4046, 0.4709], ["Sb", "3a", 0, 0, 0.1154], ["As", "3a", 0, 0, 0.6011], ["S", "9b", 0.2137, 0.1028, 0.4823], ["S", "9b", 0.2098, 0.7704, 0.648]], "relaxed_in": "r²SCAN", "starting_structure": "a calculated one from the Materials Project"}, "ground_state": {"method": "r²SCAN", "program": "dft", "energy_above_hull_meV_per_atom": 7, "magnetic_order": "none"}, "notes_on_the_results": {"notes": ["The bands are r²SCAN's, corrected by a fit to HSE06's own levels at 36 k-points. Near the edges the fit misses a point that is left out of it by about 3 meV, on average.", "The bands have a gap of 1.78 eV, against a gap of 1.24 eV in r²SCAN with spin–orbit coupling.", "Within 0.3 eV of their bottom, the conduction bands have minima at the zone-boundary point k = (0.5, 0.5, 0) (3 valleys), at a point near k = (0.5, −0.02, 0.12) (6 valleys, in one spin–orbit branch, 0.17 eV higher) and at a point near k = (0.47, 0, 0.12) (6 valleys, in one spin–orbit branch, 0.24 eV higher). Here k is in the reciprocal axes of the conventional cell. Valleys with a barrier of under 15 meV between them count as one. Where the coupling parts the spins, a valley that is named for a point may lie beside it.", "The undoped values hang on the gap, and the coefficient above all on the assumption that electrons and holes have the same relaxation time. At 900 K the two sets disagree even in its sign, so the bands alone don't settle it. At 900 K they hold only for a perfect crystal, since a real one's defects can outnumber so few carriers. At 900 K the coefficient can be tens of μV/K off, since the sums count no state over 18 kT from the Fermi level. At 300 and 600 K the gap is too wide for the sums to give them.", "The highest power factor is sought among the dopings of 10¹⁷ to 10²¹ per cm³ that give the coefficient the carriers' own sign, and leave the Fermi level within 0.5 eV of the gap. At 300 K its coefficient is under 100 μV/K in size, so the carriers' own conduction of heat would leave a poor thermoelectric."]}, "run_times": {"this_property": ["r²SCAN+SOC single point with band energies, 7 runs (14 atoms, 54 k-points): from 21 s (bands at 6 k-points) to 1.7 min (bands at 63 k-points) on 16 vCPUs, summing to 5.9 min.", "Gaussian-process model of a hybrid's correction to the bands, 3 runs: 2 s each on 4 vCPUs (AMD EPYC), summing to 6 s.", "HSE06+SOC single point with band energies, 5 runs (14 atoms, 3×3×3 k-mesh, bands at 6 k-points, light settings): 2.8 to 3.9 min each on 32 vCPUs (Intel Xeon), summing to 16 min.", "BoltzTraP2, band interpolation and Boltzmann transport (14 atoms, 16 bands, 201 irreducible k-points): 6 s on 4 vCPUs (AMD EPYC).", "BoltzTraP2, band interpolation and search for valleys (14 atoms, 16 bands, 201 irreducible k-points): 3 s on 4 vCPUs (AMD EPYC).", "Together these used 10 vCPU-hours."]}}